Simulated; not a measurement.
{"formula": "Na2PbPaCl8", "space_group": "P2/m", "property": "band gap", "method": {"name": "HSE06, without phonons or spin–orbit coupling", "program": "dft", "known_error": "We have no test on such magnets, and in our tests on four magnetic dioxides of actinides HSE06 missed the measured gap by 0.3 eV on average."}, "notes": ["The least direct gap is taken within one spin.", "Spin–orbit coupling, which is left out, splits a partly filled f shell, and may change this gap markedly.", "Coordinates of k are in the reciprocal axes of the conventional cell.", "The remaining notes are on the crystal's structure and ground state.", "Few compounds of Pa have been made, so a missing competing phase is likelier than usual.", "A partly filled 5f shell has several states in r²SCAN, and a calculation can end in one that is up to 0.1 eV per atom above the lowest, with another gap and another ranking of the magnetic orders.", "r²SCAN puts the filled 5f levels of protactinium too high and the empty ones too low, so the real gap may be much wider than r²SCAN's, as it was by 1.5 to 2 eV in our tests of three dioxides.", "r²SCAN+rVV10 can choose the wrong magnetic order, or give one to a crystal that really has none."], "caution": "The crystal's structure or ground state is in some doubt; see the notes after the results.", "structure": {"cell": {"a": 6.245, "b": 8.547, "c": 6.487, "beta": 91.71}, "sites": [["Na", "2i", 0, 0.2394, 0], ["Pb", "1g", 0.5, 0, 0.5], ["Pa", "1h", 0.5, 0.5, 0.5], ["Cl", "2m", 0.2341, 0, 0.1522], ["Cl", "2n", 0.2437, 0.5, 0.1683], ["Cl", "4o", 0.2625, 0.2731, 0.6566]], "relaxed_in": "r²SCAN+rVV10", "starting_structure": "a calculated one from the Alexandria database"}, "values": {"band_gap_eV": 3.38, "gap_type": "indirect, but nearly direct", "valence_top_at": "zone-boundary point k = (0, 0.5, 0)", "conduction_bottom_at": "zone-boundary point k = (0.5, 0, 0)", "least_direct_gap_eV": 3.39, "least_direct_gap_at": "zone-boundary point k = (0.5, 0, 0)", "band_gap_with_spin_orbit_eV": null}, "ground_state": {"method": "r²SCAN+rVV10", "program": "dft", "energy_above_hull_meV_per_atom": 52, "band_gap_eV": 1.3, "band_gap_with_spin_orbit_eV": 1.06, "magnetic_order": "ferromagnetic", "kind_of_order_is_decided_in_this_method": false}, "notes_on_the_results": {"notes": ["Both edges belong to the majority spin.", "HSE06 with spin–orbit coupling isn't set up here for magnets. The change that the coupling makes in r²SCAN+rVV10 would leave a gap of 3.14 eV, but what it does to this partly filled shell there needn't hold in HSE06.", "The remaining notes are on the crystal's structure and ground state.", "The ground state's moments on protactinium are the spins alone, without the orbital moments that spin–orbit coupling brings. The real moments on protactinium, and their order, may be quite different, or they may vanish.", "The magnetic order is undecided, since the lowest states are too close to rank with confidence."]}, "run_times": {"this_property": ["HSE06 single point with band energies, 2 runs (12 atoms, 24 k-points, bands at 6 k-points, spin-polarised): 4.5 to 6.9 min each on 16 vCPUs (Intel Xeon).", "PBEsol+U single point, 2 runs (12 atoms, 8 k-points, spin-polarised): 14 to 17 s each on 4 vCPUs (Intel Xeon).", "PBEsol+U search for the lowest filling of the orbitals (12 atoms, 8 k-points, spin-polarised, light settings): 44 s on 4 vCPUs (Intel Xeon).", "Together these used 3.1 vCPU-hours."]}}